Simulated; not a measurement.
{"formula": "Sc3IrZn", "space_group": "Cmcm", "property": "Mössbauer parameters", "of": {"nucleus": "193Ir"}, "method": {"name": "r²SCAN", "program": "dft", "known_error": "These runs use's own PAW data, which differ from the ground state's."}, "notes": ["Spin–orbit coupling is left out, which can move the gradients at and beside Ir. In our tests it moved some heavy elements' by next to nothing, and Bi's in Bi₂Se₃ by over half."], "structure": {"cell": {"a": 4.616, "b": 17.946, "c": 4.627}, "sites": [["Sc", "4c", 0, 0.071, 0.25], ["Sc", "4c", 0, 0.2497, 0.25], ["Sc", "4c", 0, 0.4275, 0.25], ["Ir", "4c", 0, 0.8425, 0.25], ["Zn", "4c", 0, 0.6599, 0.25]], "relaxed_in": "r²SCAN", "starting_structure": "a calculated one from the Alexandria database"}, "values": {"sites": {"Ir": {"isomer_shift_mm_per_s": 2.04, "quadrupole_splitting_mm_per_s": 0.37, "Vzz_1e21_V_per_m2": 2.23, "asymmetry": 0.71, "Vzz_axis": "along b"}}}, "ground_state": {"method": "r²SCAN", "program": "dft", "energy_above_hull_meV_per_atom": 73, "magnetic_order": "none"}, "notes_on_the_results": {"notes": ["The parameters are for atoms at rest. Velocities are for the γ ray of 73 keV. The splitting has the sign of eQVzz, for the ground level's tabulated quadrupole moment Q of +751 mb (Stone, IAEA, INDC(NDS)-0833, 2021).", "At Ir, a coarser mesh of k-points changes the quadrupole splitting by 0.03 mm/s.", "By Löwdin's projections in the DFT code, Ir's d orbitals hold 8.15 electrons, and dxy + dx²−y² − (dxz + dyz)/2 − dz² is +0.01, with z along the axis of Vzz. These counts move charge from anions to cations, so they compare only between sites with like neighbours, and to about 0.03 electron. A positive imbalance makes Vzz more positive, but uneven p orbitals, which aren't counted, often outweigh it.", "The isomer shift is against Ir metal, from the density at the nucleus by a straight line that is fitted to the measured shifts of 7 sites. So few sites make the known error itself unsure, and five of them are complex ions, which we calculated in salts of our own choice."]}, "run_times": {"this_property": ["r²SCAN single point with electric field gradients (10 atoms, 2,160 k-points): 4.6 min on 4 vCPUs (Intel Xeon).", "r²SCAN single point with electric field gradients on a coarser k-mesh as a check (10 atoms, 1,080 k-points): 1.7 min on 4 vCPUs (Intel Xeon).", "r²SCAN single point (10 atoms, 540 k-points): 64 s on 4 vCPUs (Intel Xeon).", "Together these used 29 vCPU-minutes."]}}